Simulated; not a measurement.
{"formula": "NaMgIn2Cl5", "space_group": "Cmc2_1", "property": "orbital make-up of the electronic states", "method": {"name": "r²SCAN+rVV10, with Löwdin's projections of the states", "program": "our DFT code", "known_error": "In our tests on 61 crystals, our DFT code and VASP agreed within 0.05 eV on a centre and 1 point on a share nine times in ten, but another choice of orbitals often changes a share by 10 to 60% of itself, and typically moves a centre by 0.1 eV, or by 0.3 for an early metal's d and 0.7 for a metal's p."}, "notes": ["Our DFT code projects the states on free atoms' orbitals, made orthogonal by Löwdin's method, and our own script averages over energy, so counts and shares are approximate.", "A shell's centre is the mean energy of the middle 80% of its filled states, over all its element's atoms, and its marks are the means around their 10% and 90% points. Its count includes its share of the bonds, so a formally empty shell has one too.", "Energies are from the valence-band top, and states are counted down to −17 eV. A shell may have gaps between its marks, so its centre is a mean and needn't be a level. Weight in a distant band can pull a mark far out, and the centre too.", "The shares of the highest filled and the lowest empty state are means over any states that are degenerate with them. Those within 0.3 eV can differ, since a flatter band nearby can outweigh that state.", "The rest of the states lies in shells that aren't named, such as most elements' outer s, or in no orbital, as between the atoms. Most metals' empty p shells aren't projected on, so their neighbours' counts and shares take in part of that weight.", "These states are calculated without spin–orbit coupling, which would split In 5p.", "The remaining notes are on the crystal's structure and ground state.", "The gap of a halide in r²SCAN+rVV10 is typically 25 to 35% too narrow, by our tests."], "caution": "The crystal's structure or ground state is in some doubt; see the notes after the results.", "values": {"filled_shells": {"In 5s": {"electrons_per_atom": 1.8, "centre_eV": -2.13, "lower_mark_eV": -4.9, "upper_mark_eV": -0.2}, "In 5p": {"electrons_per_atom": 0.9, "centre_eV": null, "lower_mark_eV": null, "upper_mark_eV": -0.6}, "Cl 3p": {"electrons_per_atom": 5.6, "centre_eV": -2.66, "lower_mark_eV": -4.2, "upper_mark_eV": -1.4}}, "shares_within_0.3_eV_of_the_valence_band_top_percent": {"In 5s": 56, "Cl 3p": 36, "In 5p": 6, "the rest": 2}, "shares_within_0.3_eV_of_the_conduction_band_bottom_percent": {"In 5p": 78, "Cl 3p": 11, "In 5s": 2, "the rest": 9}, "shares_of_the_highest_filled_state_percent": {"In 5s": 66, "Cl 3p": 26, "In 5p": 7, "the rest": 1}, "shares_of_the_lowest_empty_state_percent": {"In 5p": 80, "Cl 3p": 10, "In 5s": 1, "the rest": 9}}, "structure": {"cell": {"a": 3.71, "b": 16.363, "c": 15.648}, "sites": [["Na", "4a", 0, -0.0269, 0], ["Mg", "4a", 0, 0.325, 0.4381], ["In", "4a", 0, 0.2925, 0.159], ["In", "4a", 0, 0.4284, 0.7378], ["Cl", "4a", 0, 0.0456, 0.6757], ["Cl", "4a", 0, 0.1883, 0.5094], ["Cl", "4a", 0, 0.1337, 0.0437], ["Cl", "4a", 0, 0.2129, 0.8431], ["Cl", "4a", 0, 0.4749, 0.3895]], "relaxed_in": "r²SCAN+rVV10", "starting_structure": "a calculated one from the Alexandria database"}, "ground_state": {"method": "r²SCAN+rVV10", "program": "our DFT code", "energy_above_hull_meV_per_atom": 62, "magnetic_order": "none"}, "notes_on_the_results": {"notes": ["Part of In 5p lies far down, among the s bands, which pull its lower mark down to −14.9 eV, and can pull its centre too, which comes out at −4.58 eV, so neither is given as a value.", "The remaining notes are on the crystal's structure and ground state.", "The crystal's relaxation moved far from the starting structure."]}, "run_times": {"this_property": ["Our DFT code, r²SCAN+rVV10 single point with density of states (18 atoms, 147 k-points, 900-point k-mesh for the density of states): 3.0 min on 16 vCPUs (Intel Xeon)."]}}